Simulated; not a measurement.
{"reaction": "TiCp(OMe)3 + H2O → TiCp(OH)(OMe)2 + MeOH", "what": "Exchange of OMe in (cyclopentadienyl)trimethoxotitanium with H2O, in the gas", "ligands": {"Cp": "cyclopentadienyl", "OMe": "methoxo", "OH": "hydroxo"}, "about": "Each species is calculated as one uncharged molecule in vacuum, in its lowest form found, whatever its form in a real solid, liquid or vapour. Molecules are chosen to fill series, and some have never been made.", "series": ["Exchange of OMe in Ti(OMe)3Z with H2O, in the gas", "Exchange of OMe in TiCp(OMe)3 with a co-reactant, in the gas"], "method": {"program": "The DFT code, in Gaussian basis sets, with all electrons and scalar relativity (X2C).", "structures": "Shapes, conformers and spins were searched with the learned potential OrbMol-v2. The lowest few of each spin were then relaxed in PBE0-D3(BJ), which also gave the harmonic vibrations. That used x2c-TZVPPall on C and H, and the energies' basis on other atoms.", "energies": "Single points on those structures, each with a search for lower electronic states, in x2c-TZVPPall (quadruple zeta from K on) with added diffuse functions, and with no counterpoise correction. Open shells are unrestricted, and so is a singlet where that lowers it. Each species has the spin that is lowest in ωB97M-V, which is the main method. ωB97M(2) is a double hybrid.", "CCSD(T)": "On restricted Hartree–Fock orbitals, in x2c-TZVPPall, plus MP2's change on going to x2c-QZVPPall with added diffuse functions. Hf to Hg instead have cc-pwCVTZ-PP and cc-pwCVQZ-PP, with core potentials. The valence is correlated, with any shells just under it, and the rest is frozen. It isn't extrapolated to a complete basis.", "thermal_terms": "An ideal gas at 1 bar, of rigid rotors with PBE0-D3(BJ)'s unscaled harmonic vibrations. The entropy of modes under about 100 cm⁻¹ is damped by Grimme's formula. Only one conformer counts, so entropies and free energies of floppy molecules are rough. All the methods share these terms, and the spin–orbit shift.", "charges_and_bond_orders": "Intrinsic charges and spin populations come from the DFT code's own form of intrinsic atomic orbitals, and bond orders are Wiberg–Mayer indices in similar orbitals.", "spin_orbit_coupling": "Only degenerate radicals' first-order lowering is counted, from their PBE0 orbitals, or for a free atom from the DFT code's built-in PBE atom."}, "check_against_measurements": "This reaction counts as unchecked, as the check had too few cases like it. On 30 measured exchange enthalpies (nearly all the mean, per ligand, of replacing all of a centre's halides, methyls or hydrides with HF or water), ωB97M-V is off by a mean of 5 kJ/mol (11%), and passes the marks that were set beforehand.", "check_of_the_search": "Of 139 random reactions that were searched again, with 2.5 times the effort and other random starts, 0 of 263 species and 2 of 32 saddles came out over 4 kJ/mol lower. The largest fall in a barrier was 41 kJ/mol (13%). The reaction enthalpies moved by a mean of 0.1 kJ/mol (0.04%). That leaves out 1 whose repeat hadn't ended.", "products_less_reactants": {"enthalpy_at_298_K_kJ_per_mol": {"ωB97M-V": 9.2, "PBE0-D3(BJ)": 12.1, "r²SCAN-D4": 12.6, "ωB97M(2)": 11.8, "CCSD(T)": 13.3}, "agreement": "The 5 values agree on its sign. They span 4 kJ/mol, or 45% of ωB97M-V's.", "its_parts_kJ_per_mol": {"ωB97M-V electronic energy": 8.2, "spin–orbit shift": 0.0, "PBE0-D3(BJ) zero-point energy": 4.3, "heating to 298 K": -3.3}, "PBE0-D3(BJ)_entropy_at_298_K_J_per_mol_K": 8, "ωB97M-V_Gibbs_energy_at_1_bar_kJ_per_mol": {"298 K": 7, "500 K": 4, "700 K": 0}, "D3(BJ)_dispersion's_part_of_PBE0's_value_kJ_per_mol": 5.3}, "barrier": {"path": "One step, in the reactant's spin, in which one molecule of the co-reactant binds to the centre, and passes a hydrogen to the leaving ligand's donor atom. No other mechanism was searched, and one may be faster. Any complex of the two reactants isn't calculated here. Where a Lewis acid meets a base such as NH3 or H2O, the barrier from their complex can be higher by 100 kJ/mol or more.", "search": "It's the lowest found in 40 tries with the learned potential OrbMol-v2, refined in PBE0-D3(BJ). Only the potential's own saddle, which lies close by, was followed downhill to both sides.", "check_against_measurements": "This kind of step is unchecked, as the check had no such case. A check on 9 measured activation energies (of β-hydride elimination from alkyls of B, Al and Ga, and of the decay of SiH4, Si2H6 and GeH4) missed its marks, as only 5 gave a saddle in PBE0. With ωB97M-V added for such saddles, 9 of the same cases give one, and ωB97M-V is off by a mean of 10 kJ/mol (6.3%), and most on Si2H6, whose saddle lies under its products. Its changes between like molecules are 83% off, and too few are clear for a verdict.", "from_the_separate_reactants_to_the_saddle_without_tunnelling": {"enthalpy_at_298_K_kJ_per_mol": {"ωB97M-V": 26.3, "PBE0-D3(BJ)": 26.1, "r²SCAN-D4": 16.6, "ωB97M(2)": 25.9, "CCSD(T)": 24.5}, "agreement": "The 5 values agree on its sign. They span 10 kJ/mol, or 37% of ωB97M-V's.", "its_parts_kJ_per_mol": {"ωB97M-V electronic energy": 31.8, "spin–orbit shift": 0.0, "PBE0-D3(BJ) zero-point energy": 1.9, "heating to 298 K": -7.4}, "PBE0-D3(BJ)_entropy_at_298_K_J_per_mol_K": -177, "ωB97M-V_Gibbs_energy_at_1_bar_kJ_per_mol": {"298 K": 79, "500 K": 113, "700 K": 146}, "D3(BJ)_dispersion's_part_of_PBE0's_value_kJ_per_mol": -11.7}, "saddle_in_PBE0-D3(BJ)": {"imaginary_wavenumber_cm⁻¹": 777, "breaking": [{"bond": "O–H", "length_Å": 1.189, "order": 0.43}, {"bond": "Ti–O", "length_Å": 2.091, "order": 0.41}], "forming": [{"bond": "O–H", "length_Å": 1.203, "order": 0.4}, {"bond": "Ti–O", "length_Å": 2.14, "order": 0.39}], "moving_hydrogen's_intrinsic_charge_e": 0.37, "centre's_intrinsic_charge_e": 1.48, "atoms_Å": "Ti 0.000 0.000 0.000; C 0.434 0.291 -2.306; C 1.668 0.075 -1.661; C 1.905 1.168 -0.803; C 0.819 2.057 -0.921; C -0.090 1.517 -1.848; H -0.048 -0.389 -2.992; H 2.298 -0.793 -1.770; H 2.733 1.271 -0.121; H 0.670 2.953 -0.340; H -1.047 1.939 -2.112; C -2.673 -0.448 -1.312; O -1.567 -0.765 -0.539; H -2.401 -0.304 -2.366; H -3.157 0.473 -0.964; H -3.406 -1.259 -1.262; C 0.618 -2.865 -0.166; O 0.697 -1.619 0.441; H 1.316 -2.944 -1.010; H -0.396 -3.051 -0.542; H 0.874 -3.645 0.557; C 1.087 -0.200 2.927; O 0.751 0.628 1.847; H 1.530 0.400 3.728; H 1.808 -0.956 2.609; H 0.213 -0.725 3.330; O -1.249 1.370 1.071; H -0.339 1.132 1.798; H -2.062 0.941 1.340"}}, "rates": {"method": "Transition-state theory for this one path, with no tunnelling or recrossing, for a free precursor molecule in 100 Pa of the co-reactant. It's capped where the step or its reverse would outrun the collisions of hard spheres 5 Å across. Where the two bind by over about 90 kJ/mol, most of the precursor can be held as their complex, and reacts more slowly than this. It's the forward rate alone, in the high-pressure limit, so a small molecule at a reactor's pressure can be far slower, and a surface far faster. The rates aren't checked against measurements, and an error of 10 kJ/mol changes one 8-fold at 300 °C. The methods share their entropies, whose error can be tenfold too, and isn't in the spread.", "200 °C": {"log10_of_the_rate_per_s": {"ωB97M-V": -2.0, "PBE0-D3(BJ)": -2.0, "r²SCAN-D4": -0.9, "ωB97M(2)": -2.0, "CCSD(T)": -1.8}, "spread_across_methods_in_powers_of_ten": 1.1, "in_ωB97M-V": {"set_by": "the saddle", "ΔH_kJ_per_mol": 26, "log10_of_the_prefactor_of_exp(−ΔH/RT)_per_s": 0.9}}, "300 °C": {"log10_of_the_rate_per_s": {"ωB97M-V": -1.3, "PBE0-D3(BJ)": -1.3, "r²SCAN-D4": -0.5, "ωB97M(2)": -1.3, "CCSD(T)": -1.2}, "spread_across_methods_in_powers_of_ten": 0.9, "in_ωB97M-V": {"set_by": "the saddle", "ΔH_kJ_per_mol": 27, "log10_of_the_prefactor_of_exp(−ΔH/RT)_per_s": 1.1}}, "400 °C": {"log10_of_the_rate_per_s": {"ωB97M-V": -0.9, "PBE0-D3(BJ)": -0.8, "r²SCAN-D4": -0.1, "ωB97M(2)": -0.8, "CCSD(T)": -0.7}, "spread_across_methods_in_powers_of_ten": 0.8, "in_ωB97M-V": {"set_by": "the saddle", "ΔH_kJ_per_mol": 27, "log10_of_the_prefactor_of_exp(−ΔH/RT)_per_s": 1.3}}}, "species": [{"species": "TiCp(OMe)3", "name": "(cyclopentadienyl)trimethoxotitanium", "formula": "C8H14O3Ti", "spin": "singlet", "starts_relaxed": {"by the learned potential": 32, "by DFT, until clearly higher": 3}, "in_PBE0-D3(BJ)": {"bonds_to_the_centre": [{"ligand": "Cp", "count": 1, "binds": "by 5 of its 5 possible donor atoms", "distances_Å": {"Ti–C": [2.373, 2.377, 2.378, 2.394, 2.395]}, "sum_of_those_bonds'_orders": 1.08, "ligand's_intrinsic_charge_e": -0.35}, {"ligand": "OMe", "count": 2, "distances_Å": {"Ti–O": 1.797}, "bond_order": 0.99, "relaxed_force_constant_N_per_m": 343, "ligand's_intrinsic_charge_e": -0.34}, {"ligand": "OMe", "count": 1, "distances_Å": {"Ti–O": 1.812}, "bond_order": 0.95, "relaxed_force_constant_N_per_m": 296, "ligand's_intrinsic_charge_e": -0.37}], "angles_degrees": {"Cp–Ti–O": [114, 115], "O–Ti–O": [103, 104, 106]}, "centre's_charge_e": {"intrinsic": 1.43, "Bader": 2.19}, "dipole_moment_D": 1.84, "highest_filled_level_eV": -6.84, "orbital_gap_eV": 6.23, "zero_point_energy_kJ_per_mol": 551.2, "entropy_at_298_K_J_per_mol_K": 526, "strongest_harmonic_infrared_bands_[cm⁻¹,km/mol]": [[828, 175], [1164, 228], [1189, 263], [1200, 642], [2984, 276]], "atoms_Å": "Ti 0.000 0.000 0.000; C -1.685 -0.288 1.652; C -1.813 -1.350 0.737; C -2.171 -0.810 -0.513; C -2.291 0.590 -0.363; C -1.992 0.911 0.969; H -1.383 -0.371 2.685; H -1.613 -2.390 0.940; H -2.302 -1.366 -1.429; H -2.526 1.293 -1.147; H -1.959 1.905 1.388; C -0.161 0.617 -3.009; O 0.304 0.386 -1.728; H 0.024 1.656 -3.305; H -1.239 0.426 -3.092; H 0.353 -0.037 -3.722; C 0.858 2.223 1.946; O 0.867 1.266 0.948; H 0.134 1.983 2.735; H 0.606 3.210 1.541; H 1.848 2.292 2.409; C 1.429 -2.254 1.358; O 1.006 -1.479 0.290; H 2.120 -3.027 1.005; H 1.951 -1.648 2.109; H 0.588 -2.756 1.855"}}, {"species": "H2O", "name": "water", "formula": "H2O", "smiles": "O", "spin": "singlet"}, {"species": "TiCp(OH)(OMe)2", "name": "(cyclopentadienyl)(hydroxo)dimethoxotitanium", "formula": "C7H12O3Ti", "spin": "singlet", "starts_relaxed": {"by the learned potential": 40, "by DFT, until clearly higher": 2}, "in_PBE0-D3(BJ)": {"bonds_to_the_centre": [{"ligand": "Cp", "count": 1, "binds": "by 5 of its 5 possible donor atoms", "distances_Å": {"Ti–C": [2.379, 2.38, 2.38, 2.38, 2.387]}, "sum_of_those_bonds'_orders": 1.1, "ligand's_intrinsic_charge_e": -0.33}, {"ligand": "OH", "count": 1, "distances_Å": {"Ti–O": 1.848}, "bond_order": 0.9, "relaxed_force_constant_N_per_m": 307, "ligand's_intrinsic_charge_e": -0.43}, {"ligand": "OMe", "count": 2, "distances_Å": {"Ti–O": 1.796}, "bond_order": 1.0, "relaxed_force_constant_N_per_m": 315, "ligand's_intrinsic_charge_e": -0.34}], "angles_degrees": {"Cp–Ti–O": [111, 116], "O–Ti–O": [103, 105]}, "centre's_charge_e": {"intrinsic": 1.45, "Bader": 2.19}, "dipole_moment_D": 1.13, "highest_filled_level_eV": -7.07, "orbital_gap_eV": 6.28, "zero_point_energy_kJ_per_mol": 477.0, "entropy_at_298_K_J_per_mol_K": 484, "strongest_harmonic_infrared_bands_[cm⁻¹,km/mol]": [[654, 182], [829, 178], [1171, 154], [1193, 558], [2994, 204]], "atoms_Å": "Ti 0.000 0.000 0.000; C 0.793 0.332 2.219; C 0.595 -1.056 2.048; C 1.500 -1.507 1.070; C 2.259 -0.398 0.634; C 1.826 0.732 1.352; H 0.226 0.978 2.871; H -0.151 -1.658 2.544; H 1.568 -2.514 0.688; H 3.011 -0.408 -0.140; H 2.165 1.744 1.199; O 0.173 1.729 -0.629; H -0.449 1.975 -1.317; C 0.896 -1.753 -2.331; O 0.088 -1.034 -1.466; H 0.295 -2.478 -2.889; H 1.677 -2.301 -1.791; H 1.385 -1.087 -3.051; C -2.643 0.046 1.513; O -1.722 -0.134 0.494; H -2.848 1.110 1.674; H -3.585 -0.450 1.257; H -2.283 -0.377 2.459"}}, {"species": "MeOH", "name": "methanol", "formula": "CH4O", "smiles": "CO", "spin": "singlet"}], "run_times": ["search over shapes, conformers and spins, with the learned potential OrbMol-v2, 4 runs (3 to 26 atoms): 13 to 300 s each on 4 vCPUs (AMD EPYC).", "PBE0-D3(BJ) relaxations and vibrations, in the DFT code (26 atoms): 368 s on 16 vCPUs (AMD EPYC).", "single points in four functionals, with PBE0's charges and bond orders, in the DFT code, 2 runs (26 to 29 atoms): 86 to 203 s each on 16 vCPUs (AMD EPYC).", "PBE0-D3(BJ) relaxations and vibrations, in the DFT code, 2 runs (3 to 6 atoms): 7 to 16 s each on 4 vCPUs (AMD EPYC).", "single points in four functionals, with PBE0's charges and bond orders, in the DFT code, 2 runs (3 to 6 atoms): 13 to 20 s each on 4 vCPUs (AMD EPYC).", "PBE0-D3(BJ) relaxations and vibrations, in the DFT code (23 atoms): 404 s on 8 vCPUs (AMD EPYC).", "single points in four functionals, with PBE0's charges and bond orders, in the DFT code (23 atoms): 216 s on 8 vCPUs (AMD EPYC).", "CCSD(T) in a triple-zeta basis, and MP2 in a quadruple-zeta one, in the DFT code (26 atoms): 46 s on one H200.", "CCSD(T) in a triple-zeta basis, and MP2 in a quadruple-zeta one, in the DFT code, 2 runs (3 to 6 atoms): 3 to 5 s each on 4 vCPUs (AMD EPYC).", "CCSD(T) in a triple-zeta basis, and MP2 in a quadruple-zeta one, in the DFT code, 2 runs (23 to 29 atoms): 35 to 80 s each on one H100.", "search for the saddle point, with the learned potential OrbMol-v2 (29 atoms): 1,069 s on 4 vCPUs (AMD EPYC).", "PBE0-D3(BJ) saddle search and vibrations, in the DFT code (29 atoms): 174 s on 16 vCPUs (AMD EPYC)."]}